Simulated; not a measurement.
{"formula": "Y4MnGa12", "space_group": "Im-3m", "property": "magnetocrystalline anisotropy and orbital moments", "method": {"name": "r²SCAN with spin–orbit coupling, by second variation with a local stand-in for r²SCAN's exchange–correlation kernel in the spins' response", "program": "dft", "known_error": "We haven't tested its orbital moments against measurements."}, "notes": ["Orbital moments are means over a site's atoms, within atomic spheres, in second variation, and positive where parallel to the atom's spin.", "The finest k-mesh has 125 points, with 174 empty bands and a smearing of 0.1 eV.", "The remaining notes are on the crystal's structure and ground state.", "A non-collinear magnetic order, of which none was calculated, may be lower.", "r²SCAN can give a metal moments that are too large, or that the real one lacks, and can choose the wrong order."], "structure": {"cell": {"a": 8.576}, "sites": [["Y", "8c", 0.25, 0.25, 0.25], ["Mn", "2a", 0, 0, 0], ["Ga", "12d", 0.25, 0, 0.5], ["Ga", "12e", 0.2927, 0, 0]], "relaxed_in": "r²SCAN", "starting_structure": "a calculated one from the Alexandria database"}, "values": {"anisotropy_constant_MJ_per_m3": null, "spin_magnetisation_T": 0.09, "orbital_moments_μB": {"spins along a": {"Mn": 0.01}}}, "ground_state": {"method": "r²SCAN", "program": "dft", "energy_above_hull_meV_per_atom": 18, "magnetic_order": "ferromagnetic"}, "notes_on_the_results": {"notes": ["Spin–orbit coupling is added to the collinear state by second variation. In r²SCAN the spin moments within atomic spheres are Y −0.04, Mn 2.91 μB.", "The crystal and its order are cubic, so to second order in the coupling no direction is favoured. The fourth-order constant that is left isn't calculated. In a metal it is usually some hundredths of a MJ/m³, but can be much more where an atom has a large orbital moment."]}, "run_times": {"this_property": ["r²SCAN single point with force-theorem magnetic anisotropy (17 atoms, 5×5×5 k-mesh, spin-polarised): 27 s on 16 vCPUs (AMD EPYC)."]}}